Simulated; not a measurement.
{"formula": "Sr2CoHfO6", "space_group": "Fm-3m", "property": "orbital make-up of the electronic states", "method": {"name": "r²SCAN+U (U = 2.3 eV on Co), with Löwdin's projections of the states", "program": "our DFT code", "known_error": "In our tests on eleven compounds of Cr to Ni, VASP's U, which acts on other orbitals than our DFT code's, gave the d states 1 to 9 points more of the valence edge, in one made the lowest empty state another band's, and moved the d states' centre up by up to 0.4 eV and the anion's p down by up to 0.6 in the five where those were compared, while another choice of orbitals often changes a share by 10 to 60% of itself."}, "notes": ["Our DFT code projects the states on free atoms' orbitals, made orthogonal by Löwdin's method, and our own script averages over energy, so counts and shares are approximate.", "A shell's centre is the mean energy of the middle 80% of its filled states, over all its element's atoms, and its marks are the means around their 10% and 90% points. Its count includes its share of the bonds, so a formally empty shell has one too.", "What a shell has below the lowest energy that is counted, as in the 2s bands of N, O and F, is left out, so its count can be short.", "Energies are from the valence-band top, and states are counted down to −12 eV. A shell may have gaps between its marks, so its centre is a mean and needn't be a level. Weight in a distant band can pull a mark far out, and the centre too.", "The U lowers the filled states of the shell that it acts on and raises the empty ones, so these figures depend on its size.", "The shares of the highest filled and the lowest empty state are means over any states that are degenerate with them. Those within 0.3 eV can differ, since a flatter band nearby can outweigh that state.", "The rest of the states lies in shells that aren't named, such as most elements' outer s, or in no orbital, as between the atoms. Most metals' empty p shells aren't projected on, so their neighbours' counts and shares take in part of that weight.", "The empty d shell of Sr is projected on for the shares, and not for the counts.", "The d shell of Sr is wide enough to take in part of the neighbours' states, so its weight in the filled states can be too high.", "These states are calculated without spin–orbit coupling, which would split Hf 5d.", "The remaining notes are on the crystal's structure and ground state.", "In our tests on oxides, the gap in r²SCAN with a U missed measured ones by 0.5 eV on average, and was about as often too wide as too narrow.", "r²SCAN+U can choose the wrong magnetic order, or give one to a crystal that really has none."], "caution": "The crystal's structure or ground state is in some doubt; see the notes after the results.", "values": {"filled_shells": {"Co 3d": {"electrons_per_atom": 6.9, "centre_eV": -3.81, "lower_mark_eV": -5.5, "upper_mark_eV": -0.8}, "Hf 5d": {"electrons_per_atom": 1.9, "centre_eV": -3.26, "lower_mark_eV": -5.1, "upper_mark_eV": -1.7}, "O 2p": {"electrons_per_atom": 5.1, "centre_eV": -2.27, "lower_mark_eV": -4.8, "upper_mark_eV": -0.5}}, "shares_within_0.3_eV_of_the_valence_band_top_percent": {"O 2p": 97, "Sr 4d": 1, "Co 3d": 1, "the rest": 1}, "shares_within_0.3_eV_of_the_conduction_band_bottom_percent": {"Co 3d": 79, "O 2p": 17, "Hf 5d": 2, "Sr 4d": 1, "the rest": 1}, "shares_of_the_highest_filled_state_percent": {"O 2p": 99, "the rest": 1}, "shares_of_the_lowest_empty_state_percent": {"Co 3d": 80, "O 2p": 12, "Hf 5d": 5, "Sr 4d": 2, "the rest": 1}}, "structure": {"cell": {"a": 7.839}, "sites": [["Sr", "8c", 0.25, 0.25, 0.25], ["Co", "4a", 0, 0, 0], ["Hf", "4b", 0.5, 0.5, 0.5], ["O", "24e", 0.2391, 0, 0]], "relaxed_in": "r²SCAN+U (U = 2.3 eV on Co)", "starting_structure": "a calculated one from the Alexandria database"}, "ground_state": {"method": "r²SCAN+U", "program": "our DFT code", "energy_above_hull_meV_per_atom": 41, "magnetic_order": "antiferromagnetic"}, "notes_on_the_results": {"notes": ["The remaining notes are on the crystal's structure and ground state.", "The electrons with a U may settle in several states, and this is the lowest that a search found in this cell."]}, "run_times": {"this_property": ["Our DFT code, r²SCAN+U single point with density of states, 2 runs (20 atoms, 6×6×6 k-mesh, 12×12×12 k-mesh for the density of states, spin-polarised): 2.9 to 6.2 min each on 16 vCPUs.", "Of these, the runs added for the analysis of the shells (methods run: r²SCAN+U) used 1.7 vCPU-hours.", "Of these, the runs added for the analysis of the band edges (methods run: r²SCAN+U) used 46 vCPU-minutes.", "A calculation may also rest on runs that weren't added for it."]}}